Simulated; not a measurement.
{"formula": "MnCoSb", "space_group": "P4/nmm", "property": "magnetocrystalline anisotropy and orbital moments", "method": {"name": "r²SCAN with spin–orbit coupling, in the projected form, by second variation, summed by tetrahedra", "program": "dft", "known_error": "On 20 ferromagnetic metals in our tests, given their measured structures and orders, it had the measured easy direction for 16 and the anisotropy constant within a factor of two for 10, but another order can reverse its sign. r²SCAN has no unique form for spins that can tilt. On 60 random magnets with small cells, in the DFT code but with smearing, older PAW data and coarser k-meshes, the spin–orbit part in its multicollinear form, which we trust less, differed from the projected form's by a median of 21%, and had the other sign for 6. In the projected form, second variation came within 10% of self-consistent runs for 56 of the 58 of those that had both."}, "notes": ["The anisotropy field is 2K/M, the magnetic hardness is √(K/μ₀M²), and the bound on the energy product is for a coercivity as large as that field.", "The anisotropy is for 0 K, and includes the dipolar energy. We haven't tested the orbital moments against measurements.", "The remaining notes are on the crystal's structure and ground state.", "r²SCAN puts the magnetic metals Cr, Fe and Co too low in energy beside many of their compounds, so one that has been made can seem unstable, most of all where that element is among its competing phases.", "r²SCAN can give a metal moments that are too large, or that the real one lacks, and can choose the wrong order.", "r²SCAN's large moments on Mn made several metals' volumes over 5% too large in our tests."], "values": {"anisotropy_constant_MJ_per_m3": 0.17, "anisotropy_energy_meV_per_magnetic_atom": 0.027, "easy_axis": "c", "direction_is_clear_of_the_k_point_error": true, "anisotropy_field_T": 0.37, "magnetic_hardness_parameter": 0.39, "bound_on_the_energy_product_kJ_per_m3": 237, "spin_magnetisation_T": 1.18, "orbital_moments_μB": {"spins along c": {"Mn": 0.024, "Co": 0.051, "Sb": 0.002}, "spins along a": {"Mn": 0.021, "Co": 0.04, "Sb": 0.007}}}, "measured": ["Measured on CoMnSb (Fm-3m superstructure of C1b): saturation moment per atom 1.27 μB (stoichiometric bulk sample)."], "structure": {"origin_choice": 2, "cell": {"a": 4.102, "c": 5.971}, "sites": [["Mn", "2c", 0.25, 0.25, 0.2533], ["Co", "2a", 0.75, 0.25, 0], ["Sb", "2c", 0.25, 0.25, 0.7317]], "relaxed_in": "r²SCAN", "starting_structure": "a calculated one from the Open Quantum Materials Database"}, "ground_state": {"method": "r²SCAN", "program": "dft", "energy_above_hull_meV_per_atom": 17, "magnetic_order": "ferromagnetic"}, "notes_on_the_results": {"notes": ["Spin–orbit coupling is added to the collinear state by second variation. In r²SCAN the spin moments within atomic spheres are Mn 3.81, Co 1.24, Sb −0.04 μB. The magnetic atoms are taken to be those of Mn and Co.", "The easy axis is c. Spins at right angles to it, along a, cost 0.0269 meV per magnetic atom more, so K = 0.172 MJ/m³, to within about 0.035 from the k-points and how they are summed.", "In meV per magnetic atom, the energy along a less that along c is made of +0.0240 from spin–orbit coupling in second variation with smearing, +0.0043 from removing the smearing and −0.0013 from the dipolar fields between the atoms (without a sample's shape). Half the change in each element's spin–orbit energy is Mn +0.0135, Co +0.0038, Sb +0.0038. That splits what two elements cause together equally between them, and would add up to the first part if second order were exact.", "Orbital moments are means over a site's atoms, projected on orthogonalised (Löwdin) atomic orbitals, in second variation, and positive where parallel to the atom's spin.", "The dipolar part is summed over the spin density of the run without spin–orbit coupling. It leaves out each atom's field on itself, taking an atom to be all the points that lie nearest to it. With touching spheres as the atoms, it would be −0.0012 meV per magnetic atom, in place of −0.0013.", "In its projected form, r²SCAN sees the spin density only along the direction that is being tested, so a tilt of the spins away from that direction has no exchange field.", "The finest k-mesh has 4,536 points. The directions' energies are summed on it by tetrahedra, which have no smearing but converge more slowly with the k-mesh. The density, the spin and orbital moments and the elements' shares have a Gaussian smearing of 0.1 eV. The PAW data and the cutoff, of 561 eV, are the defaults of the DFT code.", "The remaining notes are on the crystal's structure and ground state.", "The crystal lies 17 meV per atom above another structure of this formula, one from the Materials Project in space group Fm-3m."]}, "run_times": {"this_property": ["r²SCAN single point (6 atoms, 567 k-points, spin-polarised): 15 s on 4 vCPUs (Intel Xeon).", "NumPy and SciPy, dipolar sum over the spin density: 3 s on 4 vCPUs (Intel Xeon).", "r²SCAN single point with force-theorem magnetic anisotropy, continued from the converged state (6 atoms, 567 k-points, 4,536-point k-mesh for the non-self-consistent bands, spin-polarised): 2.4 min on 4 vCPUs (Intel Xeon).", "Together these used 11 vCPU-minutes."]}}